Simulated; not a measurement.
{"formula": "RbKPtSe2", "space_group": "Imm2", "property": "spin–orbit splittings at the band edges", "method": {"name": "r²SCAN with spin–orbit coupling", "program": "dft", "known_error": "In our tests on 11 semiconductors with no atom heavier than tellurium, r²SCAN's split-off energies were typically 5% under the measured ones (in Carrier and Wei, arXiv:cond-mat/0403409), while its gaps are usually too narrow, and its spin splittings have had only one test against measurement (Sakano et al., arXiv:1205.3005)."}, "notes": ["The bands, and so the gap, were made self-consistent with spin–orbit coupling, with no atom moved.", "Coordinates of k are in the reciprocal axes of the conventional cell.", "The remaining notes are on the crystal's structure and ground state.", "The gap in r²SCAN+rVV10 is typically 20 to 30% too narrow, by our tests."], "structure": {"cell": {"a": 3.765, "b": 7.461, "c": 9.84}, "sites": [["Rb", "2a", 0, 0, 0], ["K", "2a", 0, 0, 0.3963], ["Pt", "2b", 0, 0.5, 0.1952], ["Se", "4d", 0, 0.2182, 0.6956]], "relaxed_in": "r²SCAN+rVV10", "starting_structure": "a calculated one from the Open Quantum Materials Database"}, "values": {"r²SCAN_gap_without_the_coupling_eV": 1.27, "r²SCAN_gap_with_the_coupling_eV": 1.25, "valence_top_at": "Γ", "conduction_bottom_at": "near k = (0.26, 0.49, 0)", "valence_spin_splitting_meV": 0, "valence_spin_splitting_coefficient_α_eV_Å": 0.09, "conduction_spin_splitting_meV": 7}, "ground_state": {"method": "r²SCAN+rVV10", "program": "dft", "energy_above_hull_meV_per_atom": 6, "magnetic_order": "none"}, "notes_on_the_results": {"notes": ["Without the coupling, neither edge is a threefold level that lies clear of the other bands, so no split-off energy is given.", "Spins at the valence edge: the band's two branches lie within 1 meV of each other. Near Γ they part by 2αk, with a linear coefficient α of 0.09 eV Å along [0 1 0] and next to nothing across it. The spins keep mostly to one axis, along [1 0 0]. Their component along it makes up 100% of their squared length, with each direction of k weighted by its splitting squared. Rashba's pattern makes up 50% of the spins' squared length, with the same weights.", "Spins at the conduction edge: the band's two branches lie 6.7 meV apart. The edge is a valley away from the k-points at which time reversal makes them meet, so it has no linear coefficient."]}, "run_times": {"this_property": ["r²SCAN single point, 2 runs (5 atoms): 6 s (72 k-points) and 16 s (288 k-points) on 4 vCPUs (Intel Xeon).", "r²SCAN single point with band energies, 4 runs (5 atoms, 72 k-points): from 10 s (bands at 34 k-points) to 18 s (bands at 89 k-points) on 4 vCPUs (Intel Xeon), summing to 60 s.", "r²SCAN+SOC single point with band energies (5 atoms, 72 k-points, with a search for the band edges over many further k-points): 12 s on 16 vCPUs (AMD EPYC).", "Together these used 8.7 vCPU-minutes."]}}